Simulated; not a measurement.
{"formula": "Rb3CuO2", "space_group": "P2_1/c", "property": "Seebeck coefficient against doping and temperature", "of": {"carriers": "electrons"}, "method": {"name": "Boltzmann equation at a constant relaxation time, on r²SCAN's bands with spin–orbit coupling", "program": "The DFT code and BoltzTraP2 26.3.1", "known_error": "In our only tests with gaps over 1 eV in r²SCAN, on three oxides and TiCoSb, whose gaps reach 2.2 eV, it fell short of all 14 measured coefficients, typically by a third. Our checks add no k-points between the lines that a note describes, so a value can occasionally be off by several times what they show, above all where many bands cross near an edge, as in a supercell."}, "notes": ["Each mass is that of one parabolic band with as many electrons and the same conductivity or Seebeck coefficient.", "The values without an axis are for grains of all orientations side by side. In so low a symmetry the axes are the conductivity's principal ones, which are found anew at each doping and temperature.", "While one sign of carrier conducts, the coefficient depends on how the relaxation time changes with energy, and not on its length. The second set of values has scattering in proportion to the density of states, which in doped crystals missed measurements by more, nearly always falling short, and sometimes had the wrong sign.", "The highest power factor is sought among the dopings of 10¹⁷ to 10²¹ per cm³ that give the coefficient the carriers' own sign, and leave the Fermi level within 0.5 eV of the gap.", "Doping only moves the Fermi level in the static crystal's bands, which is crude at 10²¹ per cm³. Phonon drag and polarons are left out, and whether the crystal can be so doped or so heated isn't calculated.", "The remaining notes are on the crystal's structure and ground state.", "r²SCAN puts Cu's and Ag's filled d levels too high, so such a compound's gap is typically 0.8 to 1.5 eV too narrow, and can close."], "structure": {"cell": {"a": 6.723, "b": 9.668, "c": 9.404, "beta": 111.98}, "sites": [["Rb", "4e", 0.2368, 0.0228, 0.3749], ["Rb", "4e", 0.2542, 0.0338, 0.9954], ["Rb", "4e", 0.2579, 0.7084, 0.1872], ["Cu", "4e", 0.2093, 0.1796, 0.673], ["O", "4e", 0.0079, 0.699, 0.3786], ["O", "4e", 0.4311, 0.0619, 0.7224]], "relaxed_in": "r²SCAN", "starting_structure": "a measured one from the Crystallography Open Database"}, "values": {"net_doping_per_cm3": [1e+18, 1e+19, 1e+20, 1e+21], "seebeck_coefficient_microvolt_per_K": {"300 K": [-458, -263, -98, -22], "600 K": [-548, -351, -168, -43], "900 K": [-602, -404, -214, -63]}, "seebeck_coefficient_with_scattering_by_density_of_states_microvolt_per_K": {"300 K": [-414, -221, -66, -6], "600 K": [-500, -303, -124, -13], "900 K": [-550, -353, -166, -22]}, "seebeck_coefficient_by_axis_microvolt_per_K": {"best conducting": {"300 K": [-457, -262, -96, -29], "600 K": [-546, -350, -166, null], "900 K": [-600, -402, -212, null]}, "second": {"300 K": [null, null, -101, -19], "600 K": [-552, -355, -171, -41], "900 K": [-607, -409, -219, -59]}, "third": {"300 K": [null, -263, -97, -17], "600 K": [-547, -350, -166, -34], "900 K": [-599, -401, -211, -52]}}, "conductivity_over_relaxation_time_1e18_per_ohm_m_s": {"300 K": [0.037, 0.37, 3.6, 30], "600 K": [0.036, 0.36, 3.5, 29], "900 K": [0.034, 0.34, 3.4, 28]}, "conductivity_over_relaxation_time_by_axis_1e18_per_ohm_m_s": {"best conducting": {"300 K": [0.043, 0.43, 4.1, 36], "600 K": [0.041, 0.41, 3.9, 35], "900 K": [0.039, 0.39, 3.8, 33]}, "second": {"300 K": [null, null, 3.8, 33], "600 K": [0.038, 0.38, 3.8, 32], "900 K": [0.037, 0.37, 3.7, 30]}, "third": {"300 K": [null, 0.29, 2.8, 22], "600 K": [0.028, 0.28, 2.7, 21], "900 K": [0.027, 0.26, 2.6, 20]}}, "fermi_level_above_the_conduction_band_bottom_eV": {"300 K": [-0.07, -0.01, 0.1, 0.43], "600 K": [-0.2, -0.08, 0.07, 0.42], "900 K": [-0.35, -0.17, 0.03, 0.41]}, "conductivity_mass_in_electron_masses": {"300 K": [0.76, 0.77, 0.79, 0.93], "600 K": [0.79, 0.79, 0.81, 0.96], "900 K": [0.82, 0.82, 0.84, 1.0]}, "seebeck_mass_in_electron_masses": {"300 K": [0.76, 0.76, 0.76, 0.74], "600 K": [0.77, 0.77, 0.77, 0.73], "900 K": [0.77, 0.77, 0.78, 0.71]}, "highest_power_factor_over_relaxation_time_1e10_W_per_m_K2_s": {"300 K": 3.6, "600 K": 10, "900 K": 18}, "doping_at_that_power_factor_per_cm3": {"300 K": 5e+19, "600 K": 2e+20, "900 K": 3e+20}, "seebeck_coefficient_at_that_power_factor_microvolt_per_K": {"300 K": -138, "600 K": -129, "900 K": -144}, "gap_of_these_bands_eV": 1.87}, "ground_state": {"method": "r²SCAN", "program": "dft", "energy_above_hull_meV_per_atom": 0, "magnetic_order": "none"}, "notes_on_the_results": {"notes": ["The bands have a gap of 1.87 eV, against a gap of 1.88 eV without spin–orbit coupling.", "Within 0.3 eV of their bottom, the conduction bands have minima at Γ (one valley).", "The sums count the calculated bands' states within 1.2 eV of the band edges, with BoltzTraP2's limit on the Fermi function's argument (fd._FD_XMAX) set to 60. For the second set, our script finds the mean squared velocity at each energy in bins of 0.005 meV, on up to eight randomly shifted k-meshes.", "BoltzTraP2 interpolated the bands from 303 k-points that symmetry leaves distinct, and misses further points near the edges by about 1 meV. The crystal's lattice planes lie up to 9.7 Å apart, so each k-point near a band edge was put on a line of 12 across the zone, at right angles to those planes. As a check, the sums were repeated with lines of half as many, and with a Fourier series that is smoother from one line to the next, each time with other random shifts. That changes the given tables of Seebeck coefficients and conductivities by 5% or less, with a coefficient's size taken as at least 86 μV/K and at most 500. Any that it changes by over 5%, or doesn't give, is null, as is an axis's coefficient wherever its conductivity is. So is any mass or power factor that rests on one, or itself changes by over 10%, or whose best doping isn't settled."]}, "run_times": {"this_property": ["r²SCAN+SOC single point with band energies, 3 runs (24 atoms, 20 k-points): from 39 s (bands at 18 k-points) to 1.7 min (bands at 28 k-points) on 16 vCPUs (Intel Xeon), summing to 4.0 min.", "r²SCAN+SOC single point with band energies, 2 runs (24 atoms, 20 k-points): 2.5 min (bands at 107 k-points) and 4.9 min (bands at 108 k-points) on 16 vCPUs (Intel Xeon).", "BoltzTraP2, band interpolation and Boltzmann transport, 3 runs (24 atoms, 12 bands): from 7 s (184 irreducible k-points) to 9 s (303 irreducible k-points) on 4 vCPUs (Intel Xeon), summing to 24 s.", "BoltzTraP2, band interpolation and search for valleys (24 atoms, 12 bands, 94 irreducible k-points): 1 s on 4 vCPUs (AMD EPYC).", "Together these used 3.1 vCPU-hours."]}}